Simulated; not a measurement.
{"molecule": "GeHMe3", "what": "How trimethylgermane ionises, takes up an electron and breaks into ions, in the gas", "formula": "C3H10Ge", "ligands": {"Me": "methyl"}, "about": "Each species is calculated as one molecule in vacuum, in its lowest form found. Molecules are chosen to fill series, and some have never been made.", "series": ["The ions of MHMe3, in the gas", "The ions of GeMe3X, in the gas", "The ions of GeHX3, in the gas", "The ions of GeH₄₋ₙMeₙ, in the gas", "The ions of GeHMeₙ, in the gas", "Ions by the loss of H from MHMe3, in the gas", "Ions by the loss of X from GeMe3X, in the gas", "Ions by the loss of H from GeHX3, in the gas", "Ions by the loss of H from GeH₄₋ₙMeₙ, in the gas", "Ions by the loss of H from GeHMeₙ, in the gas", "Ions by the loss of Me from MHMe3, in the gas", "Ions by the loss of Me from GeMe3X, in the gas", "Ions by the loss of X from GeHX3, in the gas", "Ions by the loss of Me from GeH₄₋ₙMeₙ, in the gas", "Ions by the loss of Me from GeHMeₙ, in the gas"], "method": {"program": "PySCF 2.15.1, with density fitting. Our own code converges most of its orbitals, by direct minimisation, moves the atoms, and does some of its sums in a faster order.", "structures": "Relaxed in ωB97X-D3(BJ) and def2-TZVP (def2-SVP on C and H past 12 atoms), with core potentials beyond Kr, and with diffuse s and p functions for an anion. Differences of its forces gave the harmonic vibrations. Hirshfeld's charges and spins rest on spherical, spin-restricted Hartree–Fock atoms in their ground configurations, with fractional fillings.", "search": "A neutral's shapes, conformers and spins were searched with the learned potential OrbMol-v2, and then with DFT. Each ion was relaxed in its likely spins, first in def2-SVP, from the neutral's structure, from forms that the potential proposed and, with up to 8 atoms, from stretched and bent ones. It's the lowest form that any start reached, even if its bonds changed. Other isomers weren't searched for, and may lie lower.", "energies": "Differences of single points on those structures, with all electrons and scalar relativity (X2C), in x2c-TZVPPall with diffuse s, p and d functions (on H, x2c-TZVPall with a diffuse s). Each electronic state is the lowest found in ωB97X-D3(BJ), and the other methods start from it. Open shells are unrestricted, and so is a singlet where that was found to lower it. The main method is ωB97M-V, whose VV10 term is added after convergence, and B2GP-PLYP is a double hybrid. Each species has the spin that is lowest in ωB97M-V, unless all three other functionals put another lower. PBE0, and r²SCAN more so, tend to spread a hole or an extra electron too widely, which makes such ions too stable. An anion counts only if it holds its electron, in ωB97M-V and at its own structure, since the energy of one that doesn't depends on the basis.", "CCSD(T)": "On BHandHLYP's determinant of the same state, in x2c-QZVPPall with diffuse s to f functions (on H, x2c-TZVPPall with diffuse s and p). The empty orbitals are cut to the natural ones with fillings over about 10⁻⁴, and MP2 adds the rest. The valence is correlated, with the outer core of groups 1 to 12 and the filled d shell of groups 13 and 14. It isn't extrapolated to a complete basis.", "shared_terms": "Every method's value includes the same spin–orbit shift, from two-component X2C with Boettger's screening, in a split-valence basis, with 30% exact and 70% non-collinear Slater exchange, whose spin part is scaled where a transition metal's spin would otherwise change. In tests that scaling itself lowered a state by up to 0.14 eV (2% of an ionisation energy), and which states had it isn't recorded. The shift can also miss much of a degenerate level's lowering, which matters most in small radicals of heavy metals. Adiabatic values and thresholds are for 0 K, with the same unscaled zero-point energies. Vertical ones have none. An affinity is positive where the anion lies below the neutral.", "neutrals_whose_search_was_refined_in_PBE0-D3(BJ)_in_dft": ["GeHMe3", "GeMe3", "GeHMe2", "CH3"]}, "checks_against_measurements": ["On 58 measured vertical ionisation energies of main-group molecules (all closed-shell, and mostly halides, hydrides and organics), ωB97M-V is off by a mean of 0.14 eV (1.3%), which passes the limit of 3% that was set beforehand, as do its trends. It had no case like this one, so this counts as unchecked.", "On 34 measured adiabatic ionisation energies of main-group molecules (mostly small hydrides, halides and alkyls, and none of Ga, In, Sn or Zn), ωB97M-V is off by a mean of 0.16 eV (1.6%), which passes the limit of 3% that was set beforehand, as do its trends. It had no case like this one, so this counts as unchecked.", "On 16 measured thresholds of dissociative ionisation (of halomethanes, three hydrides and three carbonyls), ωB97M-V is off by a mean of 0.25 eV (2.1%), which passes the limit of 3% that was set beforehand, as do its trends. It had no case like this one, so this counts as unchecked.", "Vertical affinities and the other thresholds have no check of their own."], "check_of_the_search": "120 of these molecules, of up to 25 atoms, were drawn at random and calculated again from other starts, with twice the search. Of 63 main-group ones, 59 kept their ionisation energies and adiabatic affinity within 0.05 eV (about 0.5% of an ionisation energy), and in 1 a value changed by over 0.2 eV or only one search found the ion. Of 57 with a transition metal, 54 kept their ionisation energies and adiabatic affinity within 0.05 eV (about 0.5% of an ionisation energy), and in none a value changed by over 0.2 eV or only one search found the ion.", "check_in_a_second_code": "Psi4 1.11 repeated ωB97M-V's single points for 56 small molecules drawn at random, from its own first guess and with no search for the electronic state. Of 99 adiabatic ionisation energies and affinities, 88 agree within 0.02 eV (about 0.2% of an ionisation energy, or 1% of an affinity), and 9 differ by over 0.1 eV. In 8 of those Psi4's total energies are the higher, as they would be if it stopped in a higher state. The median difference is 0.3 meV. ", "ionisation": {"vertical_ionisation_energy": {"eV": {"ωB97M-V": 10.37, "PBE0-D3(BJ)": 10.17, "r²SCAN-D4": 10.01, "B2GP-PLYP-D3(BJ)": 10.38, "CCSD(T)": 10.5}, "agreement": "They agree on its sign, and span 0.49 eV (5% of ωB97M-V's).", "of_which_eV": {"spin–orbit": -0.03}}, "adiabatic_ionisation_energy": {"eV": {"ωB97M-V": 9.27, "PBE0-D3(BJ)": 9.17, "r²SCAN-D4": 9.07, "B2GP-PLYP-D3(BJ)": 9.25, "CCSD(T)": 9.39}, "agreement": "They agree on its sign, and span 0.32 eV (3% of ωB97M-V's).", "of_which_eV": {"zero-point": -0.09, "spin–orbit": 0.0}}, "the_ion's_relaxation_from_the_neutral's_structure_in_ωB97M-V_eV": -1.05, "the_orbital_that_is_emptied_in_ωB97M-V": {"percent_on": {"C 2p": 66, "Ge 4p": 19, "H 1s": 10}, "rms_radius_Å": 1.9, "without_that_electron_it_is_a": "doublet"}}, "attachment": {"notes": ["At the neutral's structure, GeHMe3⁻ isn't bound in these calculations, so no vertical affinity is given.", "No form of GeHMe3⁻ was found that holds its electron and lies less than 1 eV above GeHMe3, in ωB97X-D3(BJ) and without zero-point energy."]}, "breaking": {"a_threshold_is": "The least energy that an electron has to bring, for two parts at rest in their lowest forms. An ion can appear later than that, since no barrier or rate of breaking is calculated, and attachment happens only at the molecule's resonances, which aren't calculated either. A negative threshold means that the step gives out energy. To break a bond into neutrals or an ion pair, an electron usually has to excite the molecule first, which can take several eV more than the energy given. Only the breaks that are listed were calculated, and another, such as one within a ligand or the loss of H2 or HX, may need less.", "breaks": [{"parts": [{"species": "GeMe3", "name": "trimethylgermanium", "spins": {"GeMe3": "doublet", "GeMe3⁺": "singlet", "GeMe3⁻": "singlet"}, "in_ωB97M-V_eV": {"adiabatic ionisation energy": 6.23, "adiabatic electron affinity": 1.22}}, {"species": "H", "name": "hydrogen atom", "spins": {"H": "doublet", "H⁺": "singlet", "H⁻": "singlet"}, "in_ωB97M-V_eV": {"adiabatic ionisation energy": 13.45, "adiabatic electron affinity": 0.76}}], "thresholds": [{"bond dissociation energy at 0 K": "GeHMe3 → GeMe3 + H", "eV": {"ωB97M-V": 3.61, "PBE0-D3(BJ)": 3.49, "r²SCAN-D4": 3.51, "B2GP-PLYP-D3(BJ)": 3.57, "CCSD(T)": 3.67}, "agreement": "They agree on its sign, and span 0.18 eV (5% of ωB97M-V's).", "of_which_eV": {"zero-point": -0.24, "spin–orbit": 0.0}}, {"dissociative ionisation": "e⁻ + GeHMe3 → GeMe3⁺ + H + 2 e⁻", "eV": {"ωB97M-V": 9.85, "PBE0-D3(BJ)": 9.76, "r²SCAN-D4": 9.87, "B2GP-PLYP-D3(BJ)": 9.82, "CCSD(T)": 10.0}, "agreement": "They agree on its sign, and span 0.24 eV (2% of ωB97M-V's).", "of_which_eV": {"zero-point": -0.24, "spin–orbit": 0.0}, "dissociation_energy_of_GeHMe3⁺_into_these_in_ωB97M-V_eV": 0.58}, {"dissociative ionisation": "e⁻ + GeHMe3 → GeMe3 + H⁺ + 2 e⁻", "eV": {"ωB97M-V": 17.06, "PBE0-D3(BJ)": 17.13, "r²SCAN-D4": 17.11, "B2GP-PLYP-D3(BJ)": 17.14, "CCSD(T)": 17.27}, "agreement": "They agree on its sign, and span 0.21 eV (1% of ωB97M-V's).", "of_which_eV": {"zero-point": -0.24, "spin–orbit": 0.0}, "dissociation_energy_of_GeHMe3⁺_into_these_in_ωB97M-V_eV": 7.79}, {"dissociative attachment": "e⁻ + GeHMe3 → GeMe3⁻ + H", "eV": {"ωB97M-V": 2.39, "PBE0-D3(BJ)": 2.39, "r²SCAN-D4": 2.38, "B2GP-PLYP-D3(BJ)": 2.41, "CCSD(T)": 2.41}, "agreement": "They agree on its sign, and span 0.03 eV (1% of ωB97M-V's).", "of_which_eV": {"zero-point": -0.31, "spin–orbit": 0.0}}, {"dissociative attachment": "e⁻ + GeHMe3 → GeMe3 + H⁻", "eV": {"ωB97M-V": 2.85, "PBE0-D3(BJ)": 2.91, "r²SCAN-D4": 2.83, "B2GP-PLYP-D3(BJ)": 3.06, "CCSD(T)": 2.95}, "agreement": "They agree on its sign, and span 0.23 eV (8% of ωB97M-V's).", "of_which_eV": {"zero-point": -0.24, "spin–orbit": 0.0}}, {"ion pair": "e⁻ + GeHMe3 → GeMe3⁺ + H⁻ + e⁻", "eV": {"ωB97M-V": 9.08, "PBE0-D3(BJ)": 9.17, "r²SCAN-D4": 9.19, "B2GP-PLYP-D3(BJ)": 9.31, "CCSD(T)": 9.28}, "agreement": "They agree on its sign, and span 0.23 eV (3% of ωB97M-V's).", "of_which_eV": {"zero-point": -0.24, "spin–orbit": 0.0}}]}, {"parts": [{"species": "GeHMe2", "name": "hydridodimethylgermanium", "spins": {"GeHMe2": "doublet", "GeHMe2⁺": "singlet", "GeHMe2⁻": "singlet"}, "in_ωB97M-V_eV": {"adiabatic ionisation energy": 6.69, "adiabatic electron affinity": 1.27}}, {"species": "CH3", "name": "methyl radical", "spins": {"CH3": "doublet", "CH3⁺": "singlet", "CH3⁻": "singlet"}, "in_ωB97M-V_eV": {"adiabatic ionisation energy": 9.74, "adiabatic electron affinity": 0.05}}], "thresholds": [{"bond dissociation energy at 0 K": "GeHMe3 → GeHMe2 + CH3", "eV": {"ωB97M-V": 3.39, "PBE0-D3(BJ)": 3.31, "r²SCAN-D4": 3.14, "B2GP-PLYP-D3(BJ)": 3.36, "CCSD(T)": 3.43}, "agreement": "They agree on its sign, and span 0.29 eV (9% of ωB97M-V's).", "of_which_eV": {"zero-point": -0.22, "spin–orbit": 0.0}}, {"dissociative ionisation": "e⁻ + GeHMe3 → GeHMe2⁺ + CH3 + 2 e⁻", "eV": {"ωB97M-V": 10.08, "PBE0-D3(BJ)": 10.05, "r²SCAN-D4": 9.98, "B2GP-PLYP-D3(BJ)": 10.06, "CCSD(T)": 10.21}, "agreement": "They agree on its sign, and span 0.23 eV (2% of ωB97M-V's).", "of_which_eV": {"zero-point": -0.22, "spin–orbit": 0.0}, "dissociation_energy_of_GeHMe3⁺_into_these_in_ωB97M-V_eV": 0.81}, {"dissociative ionisation": "e⁻ + GeHMe3 → GeHMe2 + CH3⁺ + 2 e⁻", "eV": {"ωB97M-V": 13.13, "PBE0-D3(BJ)": 13.3, "r²SCAN-D4": 13.29, "B2GP-PLYP-D3(BJ)": 13.13, "CCSD(T)": 13.24}, "agreement": "They agree on its sign, and span 0.17 eV (1% of ωB97M-V's).", "of_which_eV": {"zero-point": -0.18, "spin–orbit": 0.0}, "dissociation_energy_of_GeHMe3⁺_into_these_in_ωB97M-V_eV": 3.86}, {"dissociative attachment": "e⁻ + GeHMe3 → GeHMe2⁻ + CH3", "eV": {"ωB97M-V": 2.12, "PBE0-D3(BJ)": 2.14, "r²SCAN-D4": 1.94, "B2GP-PLYP-D3(BJ)": 2.16, "CCSD(T)": 2.15}, "agreement": "They agree on its sign, and span 0.22 eV (10% of ωB97M-V's).", "of_which_eV": {"zero-point": -0.29, "spin–orbit": 0.0}}, {"dissociative attachment": "e⁻ + GeHMe3 → GeHMe2 + CH3⁻", "eV": {"ωB97M-V": 3.34, "PBE0-D3(BJ)": 3.38, "r²SCAN-D4": 3.27, "B2GP-PLYP-D3(BJ)": 3.41, "CCSD(T)": 3.38}, "agreement": "They agree on its sign, and span 0.14 eV (4% of ωB97M-V's).", "of_which_eV": {"zero-point": -0.25, "spin–orbit": 0.0}}, {"ion pair": "e⁻ + GeHMe3 → GeHMe2⁺ + CH3⁻ + e⁻", "eV": {"ωB97M-V": 10.03, "PBE0-D3(BJ)": 10.12, "r²SCAN-D4": 10.11, "B2GP-PLYP-D3(BJ)": 10.11, "CCSD(T)": 10.16}, "agreement": "They agree on its sign, and span 0.13 eV (1% of ωB97M-V's).", "of_which_eV": {"zero-point": -0.25, "spin–orbit": 0.0}}]}], "notes": ["In ωB97M-V the lowest dissociative ionisation here is e⁻ + GeHMe3 → GeMe3⁺ + H + 2 e⁻, at 9.85 eV. It's the lowest in the other methods too.", "In ωB97M-V the lowest dissociative attachment here is e⁻ + GeHMe3 → GeHMe2⁻ + CH3, at 2.12 eV. It's the lowest in the other methods too."]}, "structures": [{"species": "GeHMe3", "spin": "singlet", "in_ωB97X-D3(BJ)": {"parts": [{"part": "Ge", "count": 1, "Hirshfeld_charge_e": 0.36}, {"part": "H", "count": 1, "distances_Å": {"Ge–H": 1.547}, "Hirshfeld_charge_e": -0.08}, {"part": "Me", "count": 3, "distances_Å": {"Ge–C": 1.953}, "Hirshfeld_charge_e": -0.09}], "angles_degrees": {"C–Ge–C": [110], "C–Ge–H": [109]}, "zero_point_energy_eV": 3.216, "atoms_Å": "Ge 0.000 0.000 0.000; H 0.806 0.996 -0.866; C -1.356 0.977 1.010; H -0.891 1.724 1.671; H -1.939 0.282 1.633; H -2.050 1.499 0.334; C -0.862 -1.310 -1.163; H -1.442 -2.028 -0.561; H -0.115 -1.872 -1.744; H -1.549 -0.818 -1.868; C 1.213 -0.908 1.231; H 0.654 -1.622 1.856; H 1.987 -1.465 0.681; H 1.713 -0.187 1.894"}}, {"species": "GeHMe3⁺", "spin": "doublet", "⟨S²⟩_in_ωB97M-V": 0.75, "starts_relaxed": {"by the learned potential": 20, "by DFT": 2}, "in_ωB97X-D3(BJ)": {"parts": [{"part": "Ge", "count": 1, "Hirshfeld_charge_e": 0.55, "Hirshfeld_spin": 0.2}, {"part": "H", "count": 1, "distances_Å": {"Ge–H": 1.531}, "Hirshfeld_charge_e": -0.01, "Hirshfeld_spin": 0.02}, {"part": "Me", "count": 2, "distances_Å": {"Ge–C": 1.916}, "Hirshfeld_charge_e": 0.07, "Hirshfeld_spin": 0.04}, {"part": "Me", "count": 1, "distances_Å": {"Ge–C": 2.335}, "Hirshfeld_charge_e": 0.32, "Hirshfeld_spin": 0.7}], "angles_degrees": {"C–Ge–C": [99, 120], "C–Ge–H": [94, 117, 118]}, "zero_point_energy_eV": 3.128, "atoms_Å": "Ge 0.000 0.000 0.000; H 1.368 0.670 -0.150; C -1.362 0.971 0.934; H -0.958 1.493 1.812; H -2.191 0.313 1.226; H -1.751 1.730 0.232; C -0.486 -1.321 -1.299; H -1.336 -1.926 -0.954; H 0.364 -1.967 -1.558; H -0.794 -0.777 -2.209; C 0.681 -1.418 1.726; H -0.269 -1.941 1.890; H 1.473 -1.941 1.176; H 0.975 -0.641 2.441"}}], "run_times": ["ωB97X-D3(BJ) relaxations of a neutral species, with its vibrations, and its single points in four functionals and with spin–orbit coupling, and its ions at that structure, its Hartree–Fock orbitals and its dipole in small fields, in PySCF, 5 runs (1 to 14 atoms): 6 to 501 s each on 4 vCPUs (AMD EPYC, Intel Xeon).", "CCSD(T) in a quadruple-zeta basis, in PySCF, 9 runs (13 to 14 atoms): 97 to 947 s each on 16 vCPUs (AMD EPYC).", "search over the ions' shapes, conformers and spins, with the learned potential OrbMol-v2, 4 runs (4 to 14 atoms): 24 to 48 s each on 4 vCPUs (AMD EPYC).", "ωB97X-D3(BJ) relaxations of a cation, with its vibrations, and its single points in four functionals and with spin–orbit coupling, in PySCF, 5 runs (1 to 14 atoms): 4 to 417 s each on 4 vCPUs (AMD EPYC).", "ωB97X-D3(BJ) relaxations of an anion, in PySCF (14 atoms): 267 s on 4 vCPUs (AMD EPYC).", "ωB97X-D3(BJ) relaxations of an anion, with its vibrations, and its single points in four functionals and with spin–orbit coupling, in PySCF, 4 runs (1 to 13 atoms): 4 to 396 s each on 4 vCPUs (AMD EPYC).", "CCSD(T) in a quadruple-zeta basis, in PySCF, 6 runs (1 to 4 atoms): 4 to 14 s each on 4 vCPUs (AMD EPYC).", "CCSD(T) in a quadruple-zeta basis, in PySCF, 6 runs (10 atoms): 66 to 473 s each on 8 vCPUs (AMD EPYC, Intel Xeon)."]}